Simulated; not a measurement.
{"material": "amorphous SiO₂/largely crystalline HfO₂ with an oxide layer of 75% Ge and 25% Al", "family": "dipole layers between amorphous silica and largely crystalline hafnia", "design": {"dopant": "Ge", "codopant": "Al", "share": 25}, "added_cations_1e14_per_cm2": {"Al": 1.81, "Ge": 5.44}, "method": "Learned potentials made this structure. NEP89 quenched the two films, and PET-MAD relaxed them, and then, with every mass set to 25 u, melted the middle of the stack at 5000 K, held it at 3200 K for 4.5 ps, cooled it to 1400 K in 9 ps and then to 100 K, and relaxed it. r²SCAN at 500 eV (PAW, Γ point, dipole correction) then relaxed it for up to 12 steps, towards 0.12 eV/Å. Atoms tagged 0 stayed where the potentials put them, and those tagged 2 moved as one body. The undoped stacks' and crystalline oxides' values were calculated beforehand in the DFT code, with the same PAW files. A threshold shift is the vacuum step of a blank, which is the same stack with a layer of HfO₂, less this stack's.", "check_against_measurements": "This method missed its check: for six elements, differences between mean shifts were 0.32 V off, where 0.25 was allowed and predicting no change gives 0.44. That supports a large change's direction, and not its size. The other quantities are unchecked. Measured with Al alone, in other stacks: +40 mV for each 10¹⁴/cm² (Suarez-Segovia et al., IEEE Electron Device Letters), and +0.12 V for 0.56 nm of its oxide (Zheng et al., IEEE Transactions on Electron Devices, 2022). No measured shift was compared for Ge.", "limits": "There is no silicon channel, gate metal or fixed charge, and the layer was put at the interface by hand. The potentials have no explicit long-range electrostatics. PET-MAD's energies favour large dipoles more than r²SCAN's do, so it probably exaggerates differences between layers. The slab's free faces can set its gap. The melt's height is fixed by an assumed volume for each oxide, which the added thickness mostly repeats.", "note": "This is one small glass. Its step scatters from glass to glass by 0.6 to 1.2 V, depending on the layer, so only the mean of many is a prediction. A state's shares are as the DFT code divides it among the atoms, and another division would give other shares.", "zero_of_the_shifts": "The blank only adds HfO₂ to HfO₂, which should shift nothing, yet its vacuum step lies 0.26 ± 0.05 V from that of the stack with no layer, for an unknown cause. So the zero of these shifts is unsure by about that much, and those from the blank were mostly more negative than the measured ones.", "threshold_shift_of_all_cells_V": {"mean": 0.017, "standard_error": 0.077, "cells": 126, "mean_from_the_stack_with_no_layer": 0.277}, "r2SCAN": {"vacuum_step_hafnia_less_silica_eV": -1.5, "slab_gap_eV": 3.79, "highest_filled_state_shares": {"Si": 0.0, "O": 0.95, "Hf": 0.05, "Ge": 0.0, "Al": 0.0}, "lowest_empty_state_shares": {"Si": 0.01, "O": 0.57, "Hf": 0.19, "Ge": 0.22, "Al": 0.0}, "threshold_shift_V": -0.475, "largest_force_left_eV_per_angstrom": 0.103, "dopants": {"Al": {"effective_coordination_number": 4.24, "oxygen_bond_angstrom": 1.798, "share_of_its_oxygens_on_Si": 0.62, "share_of_its_oxygens_on_Hf": 0.5}, "Ge": {"effective_coordination_number": 4.31, "oxygen_bond_angstrom": 1.782, "share_of_its_oxygens_on_Si": 0.19, "share_of_its_oxygens_on_Hf": 0.76}}, "Si_O_Si_bridges": 42, "oxygens_on_one_Si": 12, "O_O_bonds": 0}, "structure_from_the_learned_potentials": {"cell_angstrom": [10.5, 10.5, 29.0], "elements": "Si Si O O O Si O Si Si O O Si O O Si O O O O O O Si O O Si Si Si Si O O O Si O O O O Si O Si O O O O O Si O O O Si O O Si O Si O O Si O O O Si O Si O O O O O Si O Si O O O O Hf O Hf O Hf O O Hf O Hf Hf O O Hf O O O Hf O Hf O Hf O O O Hf O Hf O Hf Hf O Hf O O O O O O O O O O O O Hf O O O O Hf Hf O O Hf O O O Hf Hf Hf O Hf O O Hf O O O Ge Ge O Ge O O Ge O O O O O O O O Al Ge O O Ge O O Al", "tags": "01101100010001111011011010111101100111011111110010010011101000001100010021211111222212222112121221111122111221211121212122121212122221222111221111111111111111111111111", "positions_angstrom": [[5.265, 9.789, 6.257], [7.55, 5.785, 9.33], [0.785, 3.88, 13.203], [4.364, 3.748, 6.662], [8.62, 5.196, 10.446], [0.63, 2.536, 12.289], [2.082, 4.79, 7.312], [4.171, 7.804, 8.27], [0.012, 1.104, 6.984], [4.648, 1.032, 11.872], [4.382, 6.175, 7.989], [0.307, 8.926, 5.992], [2.952, 1.602, 7.467], [7.122, 0.705, 12.817], [9.296, 9.429, 11.062], [5.033, 6.326, 11.912], [6.857, 7.886, 15.231], [5.263, 8.869, 7.634], [7.103, 2.502, 10.622], [0.448, 9.188, 13.94], [6.665, 4.502, 8.782], [5.44, 7.562, 10.95], [1.823, 2.939, 9.172], [0.81, 10.486, 6.095], [1.006, 10.139, 12.706], [8.231, 9.89, 6.229], [1.525, 5.169, 12.476], [9.283, 9.112, 14.073], [0.334, 1.094, 13.062], [2.583, 10.218, 12.525], [0.596, 0.721, 8.482], [4.641, 4.772, 12.023], [10.25, 2.979, 10.968], [3.448, 6.298, 5.621], [4.139, 8.991, 5.331], [8.741, 8.901, 12.572], [3.12, 0.926, 11.507], [4.88, 3.986, 10.636], [2.056, 1.378, 8.8], [3.082, 4.785, 12.417], [9.171, 8.382, 9.847], [2.169, 3.206, 16.684], [6.664, 6.944, 10.05], [5.428, 5.38, 15.533], [10.088, 4.496, 10.362], [2.189, 1.833, 19.654], [1.498, 8.148, 5.201], [10.365, 4.466, 8.788], [7.917, 1.586, 11.679], [6.758, 9.815, 5.57], [2.825, 8.132, 7.412], [6.019, 3.31, 9.707], [8.307, 6.558, 8.081], [2.994, 7.885, 5.804], [4.246, 7.949, 9.875], [2.836, 0.553, 9.942], [3.762, 3.164, 17.012], [8.932, 0.849, 6.621], [0.389, 9.586, 11.329], [9.318, 9.075, 5.303], [3.603, 5.219, 6.882], [0.397, 2.699, 6.873], [4.455, 2.186, 7.268], [5.073, 0.924, 6.431], [2.167, 2.204, 11.799], [0.768, 5.367, 11.055], [5.297, 2.321, 8.667], [10.45, 8.149, 7.41], [1.056, 3.74, 7.982], [5.762, 8.845, 11.851], [9.045, 8.014, 8.24], [8.076, 9.159, 7.662], [2.026, 5.706, 23.739], [3.548, 7.454, 19.264], [9.022, 5.705, 23.736], [0.19, 5.545, 19.619], [10.482, 4.238, 18.022], [5.136, 8.576, 18.585], [1.884, 5.93, 18.135], [7.42, 2.305, 19.435], [9.015, 2.896, 23.795], [2.021, 0.455, 23.745], [0.273, 1.747, 23.373], [0.277, 0.493, 21.79], [9.195, 0.587, 17.191], [9.029, 9.584, 22.276], [9.027, 0.456, 23.747], [0.272, 3.22, 21.987], [3.774, 6.995, 23.371], [5.59, 1.967, 19.871], [9.267, 2.188, 15.936], [5.524, 8.145, 23.799], [7.285, 5.565, 19.547], [5.52, 0.455, 23.732], [0.876, 7.072, 15.024], [7.282, 0.488, 21.789], [2.025, 4.333, 22.268], [4.647, 2.938, 15.633], [4.248, 1.733, 17.639], [1.67, 8.263, 16.321], [3.645, 5.475, 19.546], [5.36, 9.755, 20.124], [9.02, 4.33, 22.27], [7.26, 5.742, 21.789], [0.597, 0.743, 19.744], [3.936, 0.842, 19.672], [9.221, 9.766, 20.109], [5.517, 4.335, 22.272], [2.026, 2.897, 23.796], [0.054, 5.324, 15.796], [2.024, 8.147, 23.797], [3.528, 9.906, 18.194], [8.401, 6.136, 17.298], [5.525, 4.789, 20.154], [7.279, 8.466, 21.987], [9.361, 1.639, 18.918], [5.519, 5.703, 23.75], [7.217, 1.158, 17.662], [3.762, 0.486, 21.784], [7.444, 3.869, 18.168], [5.525, 9.577, 22.268], [5.517, 2.895, 23.796], [6.456, 7.156, 18.77], [3.775, 8.462, 21.979], [8.847, 6.847, 19.98], [3.769, 1.746, 23.365], [5.66, 1.069, 16.292], [3.771, 3.21, 21.971], [1.947, 4.65, 20.218], [7.273, 6.995, 23.373], [0.277, 8.466, 21.977], [0.279, 5.743, 21.784], [7.267, 3.215, 21.977], [2.025, 8.579, 18.237], [0.277, 6.999, 23.367], [2.026, 9.583, 22.27], [3.778, 5.739, 21.788], [8.854, 4.19, 16.605], [1.858, 9.686, 20.125], [4.205, 7.693, 14.306], [7.27, 1.749, 23.368], [9.029, 8.145, 23.799], [9.342, 7.786, 15.093], [8.971, 4.346, 20.173], [9.277, 8.333, 19.195], [1.385, 4.758, 16.912], [2.462, 5.684, 15.533], [8.066, 7.558, 16.41], [5.817, 9.628, 16.884], [8.738, 10.382, 14.953], [5.256, 8.67, 15.399], [7.723, 4.442, 15.048], [6.769, 2.123, 14.996], [5.548, 3.972, 13.108], [8.674, 0.404, 10.811], [4.135, 4.434, 17.896], [0.352, 7.592, 18.949], [1.327, 6.586, 13.21], [0.439, 10.302, 17.89], [8.33, 1.609, 14.323], [4.052, 6.381, 15.494], [8.746, 2.426, 12.829], [5.241, 10.257, 14.541], [6.051, 3.9, 14.762], [8.576, 8.869, 17.568], [4.418, 7.6, 16.749], [5.6, 10.346, 12.712]]}, "structure_after_r2SCAN": {"cell_angstrom": [10.5, 10.5, 29.0], "elements": "Si Si O O O Si O Si Si O O Si O O Si O O O O O O Si O O Si Si Si Si O O O Si O O O O Si O Si O O O O O Si O O O Si O O Si O Si O O Si O O O Si O Si O O O O O Si O Si O O O O Hf O Hf O Hf O O Hf O Hf Hf O O Hf O O O Hf O Hf O Hf O O O Hf O Hf O Hf Hf O Hf O O O O O O O O O O O O Hf O O O O Hf Hf O O Hf O O O Hf Hf Hf O Hf O O Hf O O O Ge Ge O Ge O O Ge O O O O O O O O Al Ge O O Ge O O Al", "tags": "01101100010001111011011010111101100111011111110010010011101000001100010021211111222212222112121221111122111221211121212122121212122221222111221111111111111111111111111", "positions_angstrom": [[5.265, 9.789, 6.257], [7.522, 5.803, 9.315], [0.734, 3.975, 13.183], [4.364, 3.748, 6.662], [8.571, 5.212, 10.435], [0.604, 2.613, 12.299], [2.082, 4.79, 7.312], [4.171, 7.804, 8.27], [0.012, 1.104, 6.984], [4.545, 1.032, 11.861], [4.382, 6.175, 7.989], [0.307, 8.926, 5.992], [2.952, 1.602, 7.467], [6.972, 0.705, 12.808], [9.186, 9.49, 11.028], [5.079, 6.313, 11.915], [6.482, 7.904, 15.098], [5.263, 8.869, 7.634], [6.98, 2.563, 10.655], [0.209, 9.276, 13.944], [6.665, 4.502, 8.782], [5.411, 7.555, 10.937], [1.819, 2.937, 9.175], [0.81, 10.486, 6.095], [0.847, 10.233, 12.748], [8.231, 9.89, 6.229], [1.406, 5.285, 12.432], [9.05, 9.172, 14.015], [0.247, 1.214, 13.098], [2.431, 10.275, 12.572], [0.596, 0.721, 8.482], [4.517, 4.808, 11.944], [10.179, 3.021, 11.004], [3.448, 6.298, 5.621], [4.139, 8.991, 5.331], [8.582, 8.934, 12.498], [3.014, 0.938, 11.53], [4.75, 4.061, 10.533], [2.056, 1.378, 8.8], [2.97, 4.981, 12.341], [9.148, 8.41, 9.838], [1.701, 3.172, 16.539], [6.632, 6.971, 10.011], [5.033, 5.356, 15.4], [10.03, 4.514, 10.345], [1.695, 1.857, 19.55], [1.498, 8.148, 5.201], [10.365, 4.466, 8.788], [7.776, 1.612, 11.679], [6.758, 9.815, 5.57], [2.825, 8.132, 7.412], [5.945, 3.358, 9.696], [8.307, 6.558, 8.081], [2.994, 7.885, 5.804], [4.206, 7.932, 9.876], [2.772, 0.547, 9.97], [3.29, 3.132, 16.887], [8.932, 0.849, 6.621], [0.255, 9.719, 11.349], [9.318, 9.075, 5.303], [3.603, 5.219, 6.882], [0.397, 2.699, 6.873], [4.455, 2.186, 7.268], [5.073, 0.924, 6.431], [2.126, 2.265, 11.809], [0.683, 5.434, 11.002], [5.297, 2.321, 8.667], [10.45, 8.149, 7.41], [1.056, 3.74, 7.982], [5.698, 8.841, 11.838], [9.045, 8.014, 8.24], [8.076, 9.159, 7.662], [1.497, 5.715, 23.637], [3.052, 7.444, 19.152], [8.493, 5.715, 23.634], [-0.322, 5.544, 19.515], [10.017, 4.204, 17.934], [4.651, 8.559, 18.498], [1.387, 5.906, 18.042], [6.912, 2.288, 19.325], [8.486, 2.905, 23.693], [1.492, 0.464, 23.643], [-0.256, 1.756, 23.271], [-0.252, 0.503, 21.688], [8.735, 0.581, 17.127], [8.499, 9.594, 22.174], [8.498, 0.466, 23.645], [-0.257, 3.229, 21.885], [3.245, 7.004, 23.27], [5.078, 1.956, 19.747], [8.833, 2.193, 15.907], [4.994, 8.154, 23.697], [6.765, 5.56, 19.47], [4.99, 0.464, 23.63], [0.524, 7.052, 14.955], [6.753, 0.497, 21.687], [1.496, 4.342, 22.166], [4.228, 2.929, 15.537], [3.757, 1.697, 17.514], [1.279, 8.243, 16.256], [3.12, 5.463, 19.433], [4.833, 9.754, 20.032], [8.49, 4.34, 22.168], [6.731, 5.751, 21.688], [0.106, 0.778, 19.662], [3.423, 0.828, 19.558], [8.681, 9.746, 20.004], [4.988, 4.344, 22.17], [1.497, 2.907, 23.694], [-0.378, 5.325, 15.705], [1.495, 8.157, 23.696], [3.046, 9.889, 18.091], [7.954, 6.158, 17.185], [5.0, 4.788, 20.049], [6.749, 8.475, 21.885], [8.864, 1.632, 18.863], [4.99, 5.712, 23.648], [6.74, 1.143, 17.575], [3.233, 0.495, 21.682], [6.949, 3.875, 18.068], [4.996, 9.586, 22.166], [4.987, 2.905, 23.694], [6.031, 7.217, 18.768], [3.246, 8.471, 21.877], [8.364, 6.818, 19.894], [3.24, 1.755, 23.264], [5.212, 1.052, 16.191], [3.242, 3.219, 21.869], [1.428, 4.652, 20.125], [6.744, 7.004, 23.272], [-0.252, 8.475, 21.875], [-0.251, 5.752, 21.683], [6.737, 3.225, 21.875], [1.524, 8.603, 18.167], [-0.252, 7.008, 23.266], [1.496, 9.593, 22.168], [3.249, 5.748, 21.686], [8.397, 4.192, 16.552], [1.37, 9.722, 20.041], [3.787, 7.683, 14.244], [6.74, 1.758, 23.266], [8.5, 8.155, 23.697], [9.01, 7.81, 14.984], [8.458, 4.349, 20.074], [8.755, 8.308, 19.099], [0.923, 4.719, 16.82], [2.06, 5.653, 15.474], [7.697, 7.57, 16.256], [5.352, 9.613, 16.809], [8.444, 10.398, 14.908], [4.871, 8.637, 15.316], [7.329, 4.418, 14.961], [6.374, 2.089, 14.94], [5.278, 3.865, 13.012], [8.518, 0.448, 10.776], [3.624, 4.405, 17.787], [-0.15, 7.599, 18.856], [1.104, 6.685, 13.16], [-0.02, 10.317, 17.818], [7.973, 1.627, 14.284], [3.653, 6.347, 15.415], [8.547, 2.454, 12.851], [4.942, 10.225, 14.446], [5.667, 3.859, 14.689], [8.147, 8.865, 17.444], [4.077, 7.522, 16.676], [5.463, 10.329, 12.68]]}, "run_times": ["melt and quench of 2 cells with the learned potential PET-MAD, 64 runs (167 atoms): 1,915 to 5,042 s each on 4 vCPUs (AMD EPYC, Intel Xeon).", "r²SCAN relaxation, 128 runs (167 atoms): 102 to 1,306 s each on 16 vCPUs (AMD EPYC, Intel Xeon).", "HSE06 single point, 4 runs (167 atoms): 376 to 426 s each on 16 vCPUs (AMD EPYC)."]}